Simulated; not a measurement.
{"formula": "La2Rh3ZnSi4", "space_group": "P-4m2", "property": "optical response and colour of a metal", "method": {"name": "r²SCAN", "program": "dft", "known_error": "In our tests on 21 metals, its reflectance near 633 nm missed the measured one by 4 percentage points in the median, but by 19 to 28 in copper, TiN and AuAl₂, and in an earlier test by 38 in VN."}, "notes": ["The spectrum is that of independent particles, without local fields or spin–orbit coupling. The free electrons' damping isn't calculated, but taken as 0.1 eV. The transitions between bands are smeared by 0.1 eV, and their lifetimes, which would smooth peaks and dips, are left out.", "A reflectance is a flat surface's at normal incidence, and the colour is that of its mirror reflection in daylight. They and ε are means over polarisations. The film is free-standing and has that mean ε, and the sunlight is AM1.5G. The sphere is far smaller than the wavelength, and a value for a range is a mean over photon energy.", "r²SCAN misplaces the f levels of La, so the transitions from or to them are unreliable.", "The lowest plasmon is taken as the first energy at which ε₁ rises through zero with an ε₂ under 2, or under 5 if that zero is sharp. The strongest peak of energy loss can lie far higher. Over 8 eV ε₁ often grazes zero, so the plasmon can be many eV wide, and another zero could have counted. Its energy hasn't been tested against measurement."], "values": {"unscreened_plasma_energy_of_free_electrons_eV": 4.03, "least_unscreened_plasma_energy_over_polarisations_eV": 2.5, "polarisation_of_plasmon_and_onset": "across c", "lowest_plasmon_eV": 15.5, "interband_onset_eV": null, "reflectance_percent": {"450 nm": 42, "550 nm": 50, "633 nm": 51, "650 nm": 53}, "permittivity_at_633_nm": {"ε1": -2.6, "ε2": 12}, "interband_ε2": {"0.5 eV": 74, "0.75 eV": 44, "1 eV": 32, "1.25 eV": 29, "1.5 eV": 17, "2 eV": 12, "3 eV": 9.7, "5 eV": 8.5}, "plasmonic_quality_−ε1/ε2_at_633_nm": 0.22, "colour_CIELAB": {"L*": 75, "a*": -1, "b*": 8, "C*": 8}, "sunlight_absorbed_by_an_opaque_piece_percent": 41, "daylight_through_a_10_nm_film_percent": 34, "width_of_hyperbolic_range_eV": 0.0, "absorption_of_a_small_sphere_in_water_um2_per_um3": {"400 to 700 nm": 22, "700 to 1350 nm": 6.3}, "mean_interband_ε2_from_800_to_2500_nm": 36}, "structure": {"cell": {"a": 4.231, "c": 9.965}, "sites": [["La", "2g", 0, 0.5, 0.2533], ["Rh", "1a", 0, 0, 0], ["Rh", "2g", 0, 0.5, 0.62], ["Zn", "1b", 0.5, 0.5, 0], ["Si", "1c", 0.5, 0.5, 0.5], ["Si", "1d", 0, 0, 0.5], ["Si", "2g", 0, 0.5, 0.8638]], "relaxed_in": "r²SCAN", "starting_structure": "a calculated one from the Alexandria database"}, "ground_state": {"method": "r²SCAN", "program": "dft", "energy_above_hull_meV_per_atom": 64, "magnetic_order": "none"}, "notes_on_the_results": {"notes": ["The free electrons' plasma energy is 4.03 eV (4.6 across c and 2.5 along c). The plasmon is given for light polarised across c, where the crystal conducts best. That polarisation's ε₁ first rises through zero at 1.99 eV, but with an ε₂ of 12 that is too damped to count as a plasmon. The lowest zero that is sharp, or has little loss, is the plasmon at 15.50 eV.", "For light polarised across c, the ε₂ of the transitions between bands is already over 1 at 0.3 eV, the lowest energy that is looked at, so no onset is given. A clear window, in which it stays under 1 just above the plasmon, is looked for only where the plasmon lies under 5 eV.", "At 633 nm, by axis, ε is −0.60 + 12i across c and −6.6 + 12i along c. Depending on the polarisation, it reflects 46% across c and 59% along c, a contrast of 13 points.", "The absorption of a small sphere of it in water has no strong, clear peak between 0.5 and 5 eV, but rises to 49 μm² per μm³ by 5 eV. The sphere's plasmon needs ε₁ near −3.5 and a small ε₂.", "From 4.96 eV to 5.47 eV, ε₁ is negative for one polarisation and positive for another, and that is the widest of several such stretches. But to count as hyperbolic it has to be larger in size than ε₂ in both, and no such range is 0.05 eV wide. Within that stretch it comes nearest at 5.36 eV, where ε is 1.4 + 7.6i across c and −0.48 + 7.4i along c."]}, "run_times": {"this_property": ["r²SCAN single point with independent-particle optics (10 atoms, 300 k-points, 75-point k-mesh for the optics, 146 bands, k·p interpolation between the k-points): 82 s on 4 vCPUs (AMD EPYC)."]}}